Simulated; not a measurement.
{"material": "amorphous Ge₂₈As₂₁Se₅₁", "nominal_atomic_percent": {"As": 21.0, "Ge": 28.0, "Se": 51.0}, "how_its_cells_were_made": "A learned potential (a NEP) cooled 6 melts of about 100 atoms (starting temperature 1200 K) at 0.7 K/ps, under 0.3 GPa, and another, PET-MAD, annealed them. VASP, in r²SCAN+rVV10 without spin, then relaxed each glass's atoms and volume at 0 K. The melts were cooled under a load, which was chosen to bring six trial glasses near their measured densities. So fast a quench leaves more disorder than a real glass has, and the composition may really crystallise or unmix.", "cell": "Number 6 of 6. One cell's values scatter about the glass's.", "atoms_in_the_cell": {"As": 22, "Ge": 29, "Se": 53}, "structure": {"method": "A learned potential's quench, last relaxed in r²SCAN+rVV10 by our DFT code.", "cubic_cell_side_angstrom": 14.218, "positions_angstrom": {"As": [[4.85, 9.24, 2.38], [7.83, 2.01, 11.59], [6.49, 5.52, 12.43], [1.08, 5.17, 1.89], [2.05, 10.36, 10.14], [8.8, 14.17, 3.57], [13.04, 13.31, 0.4], [5.86, 1.76, 10.11], [8.51, 4.45, 11.37], [0.6, 0.05, 1.95], [13.98, 2.32, 1.58], [0.61, 8.88, 13.6], [8.88, 8.9, 2.88], [8.67, 6.53, 3.68], [1.5, 6.23, 5.48], [13.89, 2.93, 9.45], [4.24, 1.18, 11.93], [6.37, 0.23, 1.03], [3.77, 7.31, 3.5], [10.44, 13.7, 5.56], [5.13, 12.49, 0.1], [1.31, 7.34, 3.26]], "Ge": [[12.5, 9.28, 12.7], [8.21, 13.6, 11.51], [0.74, 11.75, 11.63], [3.0, 10.5, 5.1], [0.08, 8.04, 6.37], [11.62, 2.72, 12.74], [11.75, 5.95, 13.2], [14.11, 10.44, 8.69], [11.46, 13.86, 10.71], [12.33, 2.13, 3.59], [0.84, 0.73, 9.43], [6.18, 9.18, 13.23], [10.9, 5.59, 5.62], [10.52, 8.92, 6.48], [11.09, 8.92, 1.7], [5.55, 4.88, 3.75], [9.16, 11.27, 8.8], [4.22, 1.23, 1.83], [5.27, 13.63, 5.15], [11.91, 12.36, 2.33], [6.15, 1.84, 13.37], [12.02, 1.32, 0.57], [4.16, 3.76, 1.97], [3.44, 3.14, 8.38], [6.96, 9.25, 9.69], [6.52, 2.9, 6.23], [7.92, 6.25, 7.54], [13.01, 1.74, 7.36], [13.93, 4.52, 5.6]], "Se": [[0.71, 14.12, 11.68], [6.78, 6.39, 2.2], [7.34, 3.11, 4.04], [11.69, 7.44, 11.39], [12.68, 11.0, 11.04], [9.23, 10.1, 4.89], [13.62, 13.71, 7.98], [8.15, 3.87, 7.79], [6.36, 6.99, 9.19], [11.25, 10.82, 7.7], [9.55, 12.4, 2.11], [7.87, 7.43, 13.1], [6.89, 12.43, 4.0], [4.05, 8.44, 5.62], [1.57, 8.37, 11.46], [8.95, 9.98, 10.78], [1.25, 11.14, 13.87], [3.05, 0.78, 8.52], [12.42, 4.74, 3.75], [2.96, 5.06, 0.36], [12.86, 10.18, 2.67], [5.12, 9.61, 11.14], [7.19, 11.14, 14.11], [10.76, 1.78, 6.36], [9.8, 4.39, 13.46], [11.13, 2.19, 10.49], [9.96, 7.29, 8.17], [3.61, 0.72, 4.09], [12.14, 7.85, 5.08], [7.09, 10.66, 7.78], [12.55, 13.46, 4.35], [2.52, 0.24, 0.43], [10.24, 1.95, 2.0], [4.38, 3.99, 6.32], [1.45, 4.39, 8.68], [3.13, 10.96, 2.8], [10.57, 10.06, 13.91], [6.37, 4.0, 0.19], [4.74, 13.05, 11.98], [9.32, 13.62, 9.15], [13.82, 7.99, 8.64], [2.13, 3.71, 3.46], [6.47, 0.6, 6.9], [12.41, 4.88, 7.4], [4.84, 3.92, 10.2], [0.7, 10.36, 5.91], [0.39, 2.23, 5.65], [4.21, 8.56, 0.18], [3.87, 12.18, 6.53], [13.44, 4.33, 12.88], [12.11, 6.78, 1.18], [7.14, 7.08, 5.49], [10.18, 13.47, 12.82]]}}, "density": {"method": "The volume that VASP's r²SCAN+rVV10 gave after the learned potential's quench.", "known_error": "It was about 4% under the measured density in 32 chalcogenide glasses and films.", "g_per_cm3": 4.59}, "thermal_conductivity": {"method": "Calculated by the harmonic theory of Allen and Feldman, in r²SCAN+rVV10 without spin, by our plane-wave PAW DFT code. That relaxed the cell's atoms again at its volume, to 0.003 eV/Å, and found its force constants by perturbation theory, at 300 eV and Γ. They were interpolated to 4×4×4 wavevectors, with the long-ranged forces of the Born charges. A mode's diffusivity sums its couplings to the others by the heat flux, and we gave that sum's delta function a Gaussian's standard deviation of 0.4 meV, which is four spacings of the lower half of the modes. The modes have Bose–Einstein statistics, and the structure is frozen at every temperature. Anharmonicity, the long free paths of sound waves, any electrons' heat and a film's interfaces are left out.", "known_error": "It usually reads low, and it failed its check on changes. For about 35 chalcogenide glasses and films at room temperature, it gave a median of about 0.75 of the measured value, and 0.6 to 1.15 for eight in ten. Most bulk selenides read about 0.7, as did Ge₂Sb₂Te₅, the best-measured film, while one laboratory's films and two Te-rich glasses mostly read high. It followed the changes among bulk Ge–Ga–Se glasses, but among like tellurides it did worse than assuming none. Other temperatures are unchecked, and many such glasses soften or crystallise below 600 K.", "at_300_k_w_per_m_k": 0.188, "along_x_y_and_z_at_300_k_w_per_m_k": [0.168, 0.224, 0.173], "by_temperature_w_per_m_k": {"100 K": 0.167, "150 K": 0.179, "200 K": 0.184, "250 K": 0.187, "300 K": 0.188, "400 K": 0.19, "500 K": 0.191, "600 K": 0.191}}, "dielectric_response": {"method": "Perturbation theory in r²SCAN+rVV10 by our DFT code, on one shifted k-point, with the ions' part from the harmonic modes at Γ. One soft mode can dominate that part in a cell.", "known_error": "These weren't checked against measurements, and defect levels in a quenched cell's gap can inflate them. In 99 chalcogenide cells the electronic constant was a median 6% above that of a method in VASP, and the static one 9%. In this cell, the program warned that the k-points may be too few for this response.", "electronic_dielectric_constant": 9.78, "static_dielectric_constant": 14.4, "mean_born_charges_e": {"As": 0.68, "Ge": 2.3, "Se": -1.54}}, "run_times": ["r²SCAN+rVV10 relaxation, perturbation theory with a field and Allen–Feldman sums in our DFT code (104 atoms): 1,227 s on 16 vCPUs (AMD EPYC)."]}